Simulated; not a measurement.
{"material": "amorphous SiO₂/largely crystalline HfO₂ with an oxide layer of 75% Lu and 25% Al", "family": "dipole layers between amorphous silica and largely crystalline hafnia", "design": {"dopant": "Al", "codopant": "Lu", "share": 75}, "added_cations_1e14_per_cm2": {"Al": 1.81, "Lu": 5.44}, "method": "Learned potentials made this structure. NEP89 quenched the two films, and PET-MAD relaxed them, and then, with every mass set to 25 u, melted the middle of the stack at 5000 K, held it at 3200 K for 4.5 ps, cooled it to 1400 K in 9 ps and then to 100 K, and relaxed it. r²SCAN at 500 eV (PAW, Γ point, dipole correction) then relaxed it for up to 12 steps, towards 0.12 eV/Å. Atoms tagged 0 stayed where the potentials put them, and those tagged 2 moved as one body. The undoped stacks' and crystalline oxides' values were calculated beforehand in the DFT code, with the same PAW files. A threshold shift is the vacuum step of a blank, which is the same stack with a layer of HfO₂, less this stack's.", "check_against_measurements": "This method missed its check: for six elements, differences between mean shifts were 0.32 V off, where 0.25 was allowed and predicting no change gives 0.44. That supports a large change's direction, and not its size. The other quantities are unchecked. Measured with Al alone, in other stacks: +40 mV for each 10¹⁴/cm² (Suarez-Segovia et al., IEEE Electron Device Letters), and +0.12 V for 0.56 nm of its oxide (Zheng et al., IEEE Transactions on Electron Devices, 2022). No measured shift was compared for Lu.", "limits": "There is no silicon channel, gate metal or fixed charge, and the layer was put at the interface by hand. The potentials have no explicit long-range electrostatics. PET-MAD's energies favour large dipoles more than r²SCAN's do, so it probably exaggerates differences between layers. The slab's free faces can set its gap. The melt's height is fixed by an assumed volume for each oxide, which the added thickness mostly repeats.", "note": "This is one small glass. Its step scatters from glass to glass by 0.6 to 1.2 V, depending on the layer, so only the mean of many is a prediction. A state's shares are as the DFT code divides it among the atoms, and another division would give other shares.", "zero_of_the_shifts": "The blank only adds HfO₂ to HfO₂, which should shift nothing, yet its vacuum step lies 0.26 ± 0.05 V from that of the stack with no layer, for an unknown cause. So the zero of these shifts is unsure by about that much, and those from the blank were mostly more negative than the measured ones. This layer's mean shift is negative from the blank and positive from the stack with no layer, so the calculation doesn't show which way it moves a threshold.", "threshold_shift_of_all_cells_V": {"mean": -0.116, "standard_error": 0.075, "cells": 128, "mean_from_the_stack_with_no_layer": 0.149}, "r2SCAN": {"vacuum_step_hafnia_less_silica_eV": -1.118, "slab_gap_eV": 4.46, "highest_filled_state_shares": {"Si": 0.01, "O": 0.93, "Hf": 0.02, "Al": 0.01, "Lu": 0.04}, "lowest_empty_state_shares": {"Si": 0.0, "O": 0.4, "Hf": 0.6, "Al": 0.0, "Lu": 0.0}, "threshold_shift_V": -0.301, "largest_force_left_eV_per_angstrom": 0.131, "dopants": {"Al": {"effective_coordination_number": 3.89, "oxygen_bond_angstrom": 1.77, "share_of_its_oxygens_on_Si": 0.62, "share_of_its_oxygens_on_Hf": 0.38}, "Lu": {"effective_coordination_number": 5.27, "oxygen_bond_angstrom": 2.209, "share_of_its_oxygens_on_Si": 0.56, "share_of_its_oxygens_on_Hf": 0.59}}, "Si_O_Si_bridges": 39, "oxygens_on_one_Si": 18, "O_O_bonds": 0}, "structure_from_the_learned_potentials": {"cell_angstrom": [10.5, 10.5, 29.0], "elements": "Si O O Si Si Si Si O O Si Si O Si O O O O O O Si O O Si O O O O Si O Si O Si O O O O O O Si O O O Si O Si O Si Si O Si O Si Si O O Si O O O O O O O Si O Si O O O O O O O O O Hf Hf Hf O O O Hf O Hf O Hf O Hf Hf Hf O O O Hf O O Hf Hf O O Hf Hf O O O Hf O O Hf O O Hf O O O O O Hf Hf O O Hf O O Hf O O Hf Hf O O O O O O O O O O O Hf O O O O O O O Al Lu O Lu Lu O O Lu Lu O O O O O Lu Al", "tags": "00011000001101010111011001100101111101110100111110001101111001001010101012121222221222212211211211212121112211121121212211221222211121121121112211111111111111111111", "positions_angstrom": [[0.76, 0.581, 5.92], [4.452, 4.374, 8.086], [8.65, 3.185, 6.809], [4.58, 1.451, 14.023], [9.893, 5.244, 10.326], [4.683, 7.5, 6.619], [5.706, 1.906, 6.012], [0.191, 9.733, 6.627], [2.17, 0.05, 5.267], [8.631, 1.666, 6.22], [6.258, 6.791, 10.608], [4.88, 6.216, 10.029], [9.533, 9.768, 7.769], [0.904, 5.918, 14.356], [4.379, 6.017, 6.006], [0.834, 4.686, 10.798], [1.183, 1.844, 6.845], [4.49, 2.064, 12.498], [8.777, 4.686, 11.314], [9.649, 1.758, 13.644], [5.341, 3.475, 5.748], [5.565, 10.0, 9.353], [7.943, 5.194, 12.593], [3.704, 10.429, 7.522], [3.813, 7.754, 7.975], [6.597, 0.033, 11.812], [9.914, 6.898, 10.174], [9.352, 4.511, 7.413], [2.787, 3.875, 6.109], [2.876, 8.282, 15.513], [4.206, 8.718, 5.629], [2.015, 5.54, 15.508], [10.333, 9.506, 9.206], [7.461, 4.069, 13.578], [6.009, 4.933, 16.2], [8.308, 9.358, 13.62], [7.197, 1.58, 5.47], [5.993, 8.212, 11.308], [2.132, 4.342, 9.906], [5.665, 0.303, 14.299], [8.646, 0.603, 7.462], [4.178, 1.548, 9.795], [1.56, 3.396, 7.056], [2.054, 3.38, 8.602], [3.946, 6.077, 8.75], [2.269, 6.976, 16.262], [10.022, 8.521, 10.493], [3.514, 2.172, 11.169], [0.547, 8.671, 11.77], [7.62, 7.162, 7.768], [9.89, 1.242, 5.227], [4.726, 0.668, 8.552], [5.469, 9.717, 10.954], [2.111, 1.451, 11.405], [8.622, 8.436, 7.765], [8.148, 10.226, 12.198], [7.236, 6.838, 9.317], [4.042, 9.748, 11.661], [4.968, 2.544, 15.179], [9.582, 4.357, 9.009], [0.354, 4.46, 6.777], [9.053, 6.159, 13.39], [4.675, 0.869, 5.293], [4.265, 4.461, 6.462], [8.637, 9.164, 11.06], [3.661, 10.243, 5.897], [2.459, 5.815, 9.25], [8.454, 5.859, 7.184], [4.381, 8.165, 15.096], [5.608, 1.663, 7.629], [0.328, 0.571, 13.731], [6.298, 7.531, 6.881], [1.726, 3.066, 19.08], [6.493, 1.623, 23.771], [7.573, 5.152, 19.802], [5.055, 1.622, 22.245], [1.478, 0.215, 15.337], [10.31, 5.117, 22.241], [6.167, 10.37, 21.958], [8.938, 5.116, 23.709], [3.641, 6.877, 21.766], [10.305, 1.621, 22.242], [8.86, 1.176, 12.318], [5.052, 8.623, 22.251], [3.639, 10.375, 21.763], [7.64, 10.37, 23.343], [8.899, 3.361, 21.758], [3.732, 6.902, 19.652], [7.643, 6.869, 23.343], [7.644, 3.366, 23.341], [10.086, 8.696, 20.002], [1.353, 4.578, 16.591], [3.682, 8.627, 23.723], [0.657, 4.921, 18.385], [7.14, 3.335, 17.971], [8.893, 6.871, 21.759], [3.561, 10.155, 19.607], [8.558, 10.395, 19.633], [1.241, 8.622, 23.77], [10.052, 5.15, 20.138], [2.39, 6.871, 23.348], [8.449, 3.323, 19.677], [6.176, 3.37, 21.95], [7.342, 1.576, 19.906], [9.86, 10.364, 17.999], [3.536, 3.567, 19.587], [0.927, 3.369, 21.95], [6.499, 5.118, 23.771], [0.525, 1.663, 18.361], [7.525, 8.638, 19.6], [7.544, 6.811, 17.93], [2.392, 3.369, 23.344], [1.773, 0.189, 18.93], [2.425, 5.41, 19.288], [0.919, 6.871, 21.957], [4.799, 8.607, 20.203], [0.917, 10.372, 21.957], [8.803, 6.893, 19.575], [2.388, 10.372, 23.347], [8.934, 8.621, 23.714], [4.418, 3.536, 17.777], [6.316, 8.6, 17.877], [3.683, 1.622, 23.72], [3.648, 3.368, 21.762], [6.257, 5.277, 18.177], [6.168, 6.872, 21.96], [1.246, 5.119, 23.77], [10.304, 8.622, 22.243], [5.059, 5.119, 22.246], [10.422, 6.896, 18.181], [0.91, 1.65, 16.434], [9.91, 1.563, 20.121], [8.89, 10.372, 21.756], [4.899, 5.102, 20.041], [4.418, 1.645, 19.926], [6.494, 8.62, 23.773], [2.399, 8.321, 19.228], [9.141, 4.763, 15.855], [1.241, 1.625, 23.772], [7.376, 0.042, 17.81], [0.758, 8.791, 18.122], [9.805, 3.351, 18.206], [3.687, 5.12, 23.715], [8.933, 1.616, 23.716], [3.383, 4.894, 15.041], [2.403, 9.404, 16.645], [8.668, 1.583, 14.978], [6.987, 8.714, 15.997], [9.973, 4.83, 14.364], [2.119, 10.14, 12.309], [10.218, 3.251, 13.61], [10.344, 7.961, 13.844], [6.04, 8.844, 14.092], [6.706, 5.994, 11.924], [10.392, 9.1, 15.808], [7.594, 3.536, 15.588], [8.551, 10.183, 15.971], [3.073, 0.773, 14.257], [4.833, 10.134, 18.085], [1.948, 8.733, 14.193], [4.966, 6.967, 18.073], [3.281, 3.762, 10.868], [5.914, 1.572, 18.284], [4.526, 4.021, 15.98]]}, "structure_after_r2SCAN": {"cell_angstrom": [10.5, 10.5, 29.0], "elements": "Si O O Si Si Si Si O O Si Si O Si O O O O O O Si O O Si O O O O Si O Si O Si O O O O O O Si O O O Si O Si O Si Si O Si O Si Si O O Si O O O O O O O Si O Si O O O O O O O O O Hf Hf Hf O O O Hf O Hf O Hf O Hf Hf Hf O O O Hf O O Hf Hf O O Hf Hf O O O Hf O O Hf O O Hf O O O O O Hf Hf O O Hf O O Hf O O Hf Hf O O O O O O O O O O O Hf O O O O O O O Al Lu O Lu Lu O O Lu Lu O O O O O Lu Al", "tags": "00011000001101010111011001100101111101110100111110001101111001001010101012121222221222212211211211212121112211121121212211221222211121121121112211111111111111111111", "positions_angstrom": [[0.76, 0.581, 5.92], [4.452, 4.374, 8.086], [8.65, 3.185, 6.809], [4.532, 1.207, 13.935], [9.873, 5.245, 10.315], [4.683, 7.5, 6.619], [5.706, 1.906, 6.012], [0.191, 9.733, 6.627], [2.17, 0.05, 5.267], [8.631, 1.666, 6.22], [6.231, 6.793, 10.588], [4.849, 6.231, 10.026], [9.533, 9.768, 7.769], [0.848, 5.886, 14.007], [4.379, 6.017, 6.006], [0.812, 4.691, 10.803], [1.183, 1.844, 6.845], [4.447, 2.007, 12.505], [8.703, 4.735, 11.273], [9.6, 1.75, 13.484], [5.341, 3.475, 5.748], [5.525, 9.923, 9.253], [7.865, 5.191, 12.569], [3.704, 10.429, 7.522], [3.813, 7.754, 7.975], [6.569, 0.14, 11.562], [9.886, 6.89, 10.11], [9.352, 4.511, 7.413], [2.787, 3.875, 6.109], [2.766, 8.161, 15.389], [4.206, 8.718, 5.629], [1.969, 5.347, 15.085], [10.386, 9.5, 9.16], [7.469, 4.059, 13.584], [5.748, 4.816, 15.823], [8.183, 9.347, 13.369], [7.197, 1.58, 5.47], [5.996, 8.234, 11.281], [2.114, 4.338, 9.912], [5.668, 0.085, 14.082], [8.646, 0.603, 7.462], [4.23, 1.53, 9.82], [1.56, 3.396, 7.056], [2.054, 3.38, 8.602], [3.929, 6.069, 8.736], [2.346, 6.701, 15.905], [9.978, 8.511, 10.402], [3.507, 2.164, 11.157], [0.462, 8.664, 11.692], [7.62, 7.162, 7.768], [9.89, 1.242, 5.227], [4.726, 0.668, 8.552], [5.438, 9.727, 10.856], [2.1, 1.436, 11.323], [8.622, 8.436, 7.765], [8.085, 10.258, 11.991], [7.221, 6.831, 9.315], [4.026, 9.706, 11.594], [4.846, 2.193, 15.22], [9.582, 4.357, 9.009], [0.354, 4.46, 6.777], [8.943, 6.169, 13.352], [4.675, 0.869, 5.293], [4.265, 4.461, 6.462], [8.571, 9.187, 10.853], [3.661, 10.243, 5.897], [2.444, 5.809, 9.246], [8.454, 5.859, 7.184], [4.348, 8.286, 15.207], [5.608, 1.663, 7.629], [0.272, 0.548, 13.559], [6.298, 7.531, 6.881], [1.013, 3.046, 18.651], [5.797, 1.526, 23.295], [6.916, 5.048, 19.434], [4.359, 1.525, 21.769], [1.342, 0.102, 15.192], [9.614, 5.02, 21.765], [5.471, 10.274, 21.482], [8.242, 5.019, 23.233], [2.945, 6.78, 21.29], [9.609, 1.524, 21.766], [8.839, 1.184, 12.135], [4.357, 8.526, 21.775], [2.943, 10.278, 21.287], [6.944, 10.273, 22.867], [8.204, 3.265, 21.282], [3.067, 6.796, 19.183], [6.947, 6.772, 22.868], [6.948, 3.27, 22.865], [9.403, 8.6, 19.561], [1.198, 4.401, 16.109], [2.986, 8.53, 23.247], [-0.04, 4.812, 17.641], [6.567, 3.256, 17.611], [8.197, 6.775, 21.283], [2.986, 10.046, 19.132], [7.855, 10.308, 19.151], [0.545, 8.525, 23.294], [9.41, 4.977, 19.54], [1.694, 6.775, 22.872], [7.853, 3.212, 19.225], [5.48, 3.273, 21.474], [6.682, 1.459, 19.417], [9.248, 10.312, 17.586], [2.853, 3.516, 19.083], [0.231, 3.272, 21.474], [5.803, 5.021, 23.295], [-0.056, 1.552, 17.972], [6.874, 8.55, 19.031], [6.99, 6.632, 17.49], [1.696, 3.272, 22.868], [1.14, 0.08, 18.568], [1.783, 5.348, 18.654], [0.224, 6.774, 21.481], [4.139, 8.506, 19.765], [0.222, 10.276, 21.481], [8.196, 6.774, 19.097], [1.692, 10.276, 22.871], [8.238, 8.525, 23.238], [3.919, 3.57, 17.35], [5.776, 8.474, 17.236], [2.987, 1.525, 23.244], [2.952, 3.271, 21.286], [5.627, 5.184, 17.846], [5.472, 6.776, 21.484], [0.551, 5.022, 23.294], [9.608, 8.525, 21.767], [4.363, 5.022, 21.771], [9.865, 6.837, 17.732], [0.763, 1.584, 16.175], [9.25, 1.505, 19.672], [8.194, 10.275, 21.28], [4.21, 5.01, 19.619], [3.739, 1.573, 19.388], [5.798, 8.524, 23.298], [1.732, 8.234, 18.936], [9.203, 4.902, 15.808], [0.545, 1.528, 23.296], [6.783, -0.025, 17.23], [0.15, 8.722, 17.808], [9.106, 3.124, 17.584], [2.991, 5.024, 23.24], [8.237, 1.519, 23.24], [3.234, 4.591, 14.489], [2.094, 9.175, 16.494], [8.568, 1.607, 14.774], [6.916, 8.424, 15.571], [9.94, 4.815, 14.225], [2.066, 10.102, 12.198], [10.175, 3.243, 13.487], [10.269, 7.908, 13.69], [5.906, 8.58, 13.761], [6.614, 6.016, 11.948], [10.182, 9.083, 15.564], [7.606, 3.543, 15.636], [8.196, 10.134, 15.584], [3.022, 0.555, 14.138], [4.318, 10.017, 17.654], [1.912, 8.598, 14.026], [4.431, 6.889, 17.701], [3.274, 3.756, 10.867], [5.272, 1.483, 17.71], [4.334, 3.835, 15.573]]}, "run_times": ["melt and quench of 2 cells with the learned potential PET-MAD, 64 runs (164 atoms): 2,341 to 5,345 s each on 4 vCPUs (AMD EPYC, Intel Xeon).", "r²SCAN relaxation, 128 runs (164 atoms): 129 to 1,800 s each on 16 vCPUs (AMD EPYC, Intel Xeon).", "HSE06 single point, 4 runs (164 atoms): 453 to 1,175 s each on 16 vCPUs (AMD EPYC, Intel Xeon)."]}